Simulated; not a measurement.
{"formula": "Mo3Cr", "space_group": "Cmmm", "property": "plasma frequency and Fermi velocity", "method": {"name": "r²SCAN", "program": "The DFT code and BoltzTraP2 26.3.1", "known_error": "In our tests on 28 metals, its plasma frequencies missed the measured ones by 13% in the median and were mostly too high, most of all in the magnets Fe and FeSn, at 1.7 and 2.6 times the measured."}, "notes": ["BoltzTraP2 interpolated the bands from 288 irreducible k-points. The sums over the Fermi surface are at 300 K, without spin–orbit coupling. The plasma frequency is Drude's, unscreened. All electrons are taken to have one mean free path λ, which isn't calculated. Correlations that make electrons heavier are left out.", "These are the figures of the magnetic order that is given, and can change much with that order.", "The remaining notes are on the crystal's structure and ground state.", "r²SCAN puts the magnetic metals Cr, Fe and Co too low in energy beside many of their compounds, so one that has been made can seem unstable, most of all where that element is among its competing phases.", "r²SCAN can give a metal moments that are too large, or that the real one lacks, and can choose the wrong order."], "structure": {"cell": {"a": 3.121, "b": 4.39, "c": 8.778}, "sites": [["Mo", "2a", 0, 0, 0], ["Mo", "4l", 0, 0.5, 0.2552], ["Cr", "2d", 0, 0, 0.5]], "relaxed_in": "r²SCAN", "starting_structure": "a calculated one from the Alexandria database"}, "values": {"plasma_frequency_eV": 5.12, "rms_fermi_velocity_1e5_m_per_s": 6.8, "resistivity_times_mean_free_path_1e-16_ohm_m2": 13.6, "lowest_plasma_frequency_eV": 4.48, "highest_plasma_frequency_eV": 5.44, "resistivity_times_mean_free_path_along_best_axis_1e-16_ohm_m2": 11.7, "resistivity_times_mean_free_path_along_worst_axis_1e-16_ohm_m2": 18.4}, "ground_state": {"method": "r²SCAN", "program": "dft", "energy_above_hull_meV_per_atom": 82, "magnetic_order": "antiferromagnetic"}, "notes_on_the_results": {"notes": ["The plasma frequency is 5.44 eV along b, 5.37 along a and 4.48 along c, with a root mean square of 5.12. On their own k-mesh, these sums have 0.33 states per eV and atom at the Fermi level.", "The resistivity times λ is 11.7 × 10⁻¹⁶ Ω m² along b, 12.4 along a and 18.4 along c, with a harmonic mean of 13.6."]}, "run_times": {"this_property": ["r²SCAN single point with band energies, 3 runs (8 atoms, 704 k-points, spin-polarised): from 19 s (bands at 120 k-points) to 27 s (bands at 320 k-points) on 16 vCPUs (Intel Xeon), summing to 68 s.", "BoltzTraP2, band interpolation and Boltzmann transport, 2 runs (8 atoms, 20 bands): 23 s (120 irreducible k-points) and 23 s (288 irreducible k-points) on 4 vCPUs (Intel Xeon).", "Together these used 21 vCPU-minutes."]}}